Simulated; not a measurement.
{"formula": "Lu3B5O12", "space_group": "Pmna", "property": "point defect", "of": {"defect": "C on O's site", "site": ["O", "4g", 0.25, 0.66, 0.25]}, "method": {"name": "HSE06 supercell at one k-point, with the atoms held where r²SCAN left them after a search in PBEsol, and corrected for its size", "program": "VASP 6.6.1, with our DFT code for the band gap and the permittivities, and pydefect 0.10.1 for the correction"}, "notes": ["The remaining notes are on the crystal's structure and ground state.", "The measured crystal that matches it was made under high pressure, and may be only metastable at normal pressure.", "The gap in r²SCAN is typically 20 to 30% too narrow, by our tests."], "caution": "Some of these results are doubtful; see the notes after them.", "structure": {"cell": {"a": 12.728, "b": 4.573, "c": 12.424}, "sites": [["Lu", "4e", 0.1322, 0, 0], ["Lu", "8i", 0.1354, 0.0028, 0.3064], ["B", "4f", 0.3384, 0.5, 0], ["B", "4h", 0, 0.4575, 0.3736], ["B", "4h", 0, 0.4628, 0.1492], ["B", "8i", 0.2019, 0.4677, 0.8491], ["O", "4g", 0.25, 0.66, 0.25], ["O", "4h", 0, 0.2394, 0.6398], ["O", "4h", 0, 0.242, 0.0697], ["O", "4h", 0, 0.3043, 0.2613], ["O", "8i", 0.0949, 0.3396, 0.855], ["O", "8i", 0.0959, 0.335, 0.4257], ["O", "8i", 0.2041, 0.2215, 0.1517], ["O", "8i", 0.2331, 0.3087, 0.5644]], "relaxed_in": "r²SCAN", "starting_structure": "a measured one from the Crystallography Open Database"}, "values": {"host_band_gap_eV": 7.17, "stable_charges": [4, 2, 1, 0, -1, -2], "further_charges_may_be_stable": true, "transition_levels": [{"charges": "+4/+2", "above_valence_band_eV": 1.85, "below_conduction_band_eV": 5.32}, {"charges": "+2/+1", "above_valence_band_eV": 2.07, "below_conduction_band_eV": 5.1}, {"charges": "+1/0", "above_valence_band_eV": 2.57, "below_conduction_band_eV": 4.6}, {"charges": "0/-1", "above_valence_band_eV": 2.71, "below_conduction_band_eV": 4.46}, {"charges": "-1/-2", "above_valence_band_eV": 4.48, "below_conduction_band_eV": 2.69}]}, "ground_state": {"method": "r²SCAN", "program": "our DFT code", "energy_above_hull_meV_per_atom": 0, "magnetic_order": "none"}, "notes_on_the_results": {"notes": ["Charges from +4 to −2 were calculated, in a supercell of 160 atoms whose images lie 9.1 Å apart. There, at one mean-value k-point, away from Γ, VASP relaxed 25 defect structures with PBEsol, and then, with r²SCAN, the best at each charge that the defect held. A relaxation stops, often at its first step in the second functional, once it is predicted to gain under 4 meV more in the first or 8 meV in the second, and that gain is counted. One that runs out of steps may have up to 50 meV left. The size correction (after Kumagai and Oba) uses a static permittivity of 9.6 to 10.1 by axis. Of three sites it is on the one that is lowest at a charge of −2, by 0.00 and 2.36 eV in PBEsol. Its other charges were started only there, and on another site its levels may differ. Of the eight sites that O has, only three were calculated.", "VASP then ran HSE06 on seven of the defect's structures and on the perfect cell, with the atoms held. Those are the states that were stable in r²SCAN or might become so, and the hybrid hasn't tested any other charge. The valence-band top is the perfect cell's highest level, moved by r²SCAN's step from its k-point to the true top, and the gap of 7.2 eV is HSE06's by our DFT code.", "As the Fermi level rises through the gap, the defect's charge goes from +4 to +2, then +1, then 0, then −1, then −2. (+4/+2) lies 1.85 eV above the valence-band top and 5.32 eV below the conduction-band bottom. It takes more than one electron at once (negative U), and there the charge +3 lies 0.17 eV higher. (+2/+1) lies 2.07 eV above the valence-band top and 5.10 eV below the conduction-band bottom. (+1/0) lies 2.57 eV above the valence-band top and 4.60 eV below the conduction-band bottom. (0/−1) lies 2.71 eV above the valence-band top and 4.46 eV below the conduction-band bottom. (−1/−2) lies 4.48 eV above the valence-band top and 2.69 eV below the conduction-band bottom.", "Counting from the valence-band top, the study from r²SCAN's energies, in the same gap, has (+4/+2) at 1.70 eV; (+2/+1) at 2.01 eV; (+1/0) at 2.54 eV; (0/−1) at 2.69 eV; (−1/−2) at 4.49 eV.", "At a charge of −2, it has 2 B at 1.46 Å and 2 Lu at 2.20 Å, where O had 2 B at 1.49 Å and 2 Lu at 2.25 Å. At a charge of −1, with one unpaired electron and 54% of the atoms' spin on one C, it has 2 B at 1.51 Å and 2 Lu at 2.25 Å, where O had 2 B at 1.49 Å and 2 Lu at 2.25 Å. At a charge of 0, it has 2 B at 1.55 Å and 2 Lu at 2.30 Å, where O had 2 B at 1.49 Å and 2 Lu at 2.25 Å. At a charge of +1, with one unpaired electron and 66% of the atoms' spin on one C, it has 1 O at 1.48 Å, 1 B at 1.49 Å and 1 Lu at 2.20 Å, where O had 2 B at 1.49 Å and 2 Lu at 2.25 Å (of which 1 Lu is now 2.67 Å away and 1 B is now 2.50 Å away), and lies 0.9 Å off the site. At a charge of +2, it has 1 O at 1.29 Å, 1 B at 1.49 Å and 1 Lu at 2.26 Å, where O had 2 B at 1.49 Å and 2 Lu at 2.25 Å (of which 1 Lu is now 2.79 Å away and 1 B is now 2.78 Å away), and lies 1.1 Å off the site.", "At a charge of +3, HSE06 leaves a force of 0.7 eV/Å, net of any in the perfect cell, on an atom of a localised state that misses being stable by 0.17 eV, so that state might gain up to some tenths of an eV by relaxing.", "No charge more positive than +4 was calculated, though it may reach one, so a level may be missing. Only the nearest neighbours are listed, so longer bonds may be left out.", "The charge 0 is stable by only 0.07 eV, which is within this method's error, so it may not be stable at all. HSE06 often makes so wide a gap too narrow, by a few tenths of an eV or, in the widest, by over 2 eV, so levels may lie further from one edge or both than is given, and one just inside the true gap may be missed."], "on_the_method": {"known_error": "Only two deep acceptors' levels were checked, which were 0.06 and 0.13 eV deeper than measured."}}, "run_times": {"this_property": ["Our DFT code, r²SCAN single point (80 atoms, 12 k-points): 9 s on 16 vCPUs (AMD EPYC).", "Our DFT code, HSE06 single point with band energies (80 atoms, 8 k-points, bands at 2 k-points): 5.3 min on 32 vCPUs (Intel Xeon).", "Our DFT code, r²SCAN single point with band energies (80 atoms, 32 k-points, bands at 4 k-points): 22 s on 16 vCPUs (AMD EPYC).", "Our DFT code, r²SCAN DFPT Γ-point phonons, permittivity and Born charges with their ground state (80 atoms, 12 k-points, further k-points of its own for the field's response): 4.2 min on 16 vCPUs (AMD EPYC).", "pydefect, finite-size charge corrections, 37 runs: 2 to 4 s each on 4 vCPUs, summing to 1.9 min.", "Its runs, timed or not, include those on the perfect crystal, and the semilocal search for the defect's structures."]}}